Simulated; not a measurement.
{"series": "Exchange of hydroxide, oxide or water for C₃H₄O₄, to give Hf(IV) with n × malonate, at a net charge of −2", "what_changes": "the number of ligands, n", "about": "These values are gathered from the members' own records, and the series may have further members that aren't given here. A pair of members is compared in the methods that have both. The methods disagree on it if two put it in opposite orders, each by more than any stated margin, and it's otherwise too close to tell if one is within that margin. Signs are counted likewise. A percentage is null where the mean size is within the margin. Agreement between methods doesn't show that they're right.", "quantities": [{"quantity": "log₁₀ K of exchange, with 12 outer waters", "methods_and_checks": ["Single points in def2-TZVPD and SMD water, with any CCSD(T) in a local approximation (DLPNO) and near its basis limit, on B3LYP-D4's structures and vibrations of the lowest forms that a learned potential proposed, at 25 °C. Any CCSD(T) has ωB97M-V's outer waters. All methods share their arrangements, which scatter by about 6 kJ/mol a solute, so small differences between members may be chance. We found too few measured constants of this sort to check it. As a rough guide, this is the check of our binding constants. Against 553 binding constants that were measured, or follow from measured constants, ωB97M-V's values with 12 outer waters were 2.5 powers of ten off on average (50% of their mean size), with a mean error of +1.8."], "members": [{"member": "n = 1", "note": "[Hf(OH)₆]²⁻ + C₃H₄O₄ ⇌ [Hf(C₃H₂O₄)(OH)₄]²⁻ + 2 H₂O. Its record lists a doubt.", "ωB97M-V": 15.4, "PBE0-D3(BJ)": 15.9, "r²SCAN-D4": 14.5, "CCSD(T)": 15.6}, {"member": "n = 2", "note": "[Hf(C₃H₂O₄)(OH)₄]²⁻ + C₃H₄O₄ ⇌ [Hf(C₃H₂O₄)₂(OH)₂]²⁻ + 2 H₂O.", "ωB97M-V": 9.3, "PBE0-D3(BJ)": 9.2, "r²SCAN-D4": 7.6}], "agreement": {"margin": 0.5, "all methods": {"on_each_member's_sign": {"agree": 2, "disagree": 0}, "on_each_pair's_order": {"agree": 1, "disagree": 0}}, "PBE0-D3(BJ) against ωB97M-V": {"on_each_member's_sign": {"agree": 2, "disagree": 0}, "on_each_pair's_order": {"agree": 1, "disagree": 0}, "mean_difference": 0.2, "mean_absolute_difference_as_percent_of_the_mean_size": 2.4, "mean_absolute_difference_in_changes_between_members_as_percent_of_their_mean_size": 9.8}, "r²SCAN-D4 against ωB97M-V": {"on_each_member's_sign": {"agree": 2, "disagree": 0}, "on_each_pair's_order": {"agree": 1, "disagree": 0}, "mean_difference": -1.3, "mean_absolute_difference_as_percent_of_the_mean_size": 10.5, "mean_absolute_difference_in_changes_between_members_as_percent_of_their_mean_size": 13.1}}}, {"quantity": "log₁₀ K of exchange, with no outer waters", "methods_and_checks": ["Single points in def2-TZVPD and SMD water, with any CCSD(T) in a local approximation (DLPNO) and near its basis limit, on B3LYP-D4's structures and vibrations of the lowest forms that a learned potential proposed, at 25 °C. Each species' form was chosen by ωB97M-V, allowing for outer waters, and so needn't be its lowest without them, or in another method. We found too few measured constants of this sort to check it. As a rough guide, this is the check of our binding constants. Against 553 binding constants that were measured, or follow from measured constants, ωB97M-V's values with no outer waters were 9.3 powers of ten off on average (185% of their mean size), with a mean error of +9.3."], "members": [{"member": "n = 1", "note": "[Hf(OH)₆]²⁻ + C₃H₄O₄ ⇌ [Hf(C₃H₂O₄)(OH)₄]²⁻ + 2 H₂O. Its record lists a doubt.", "ωB97M-V": 21.0, "PBE0-D3(BJ)": 22.3, "r²SCAN-D4": 21.6, "LC-ωPBE-D3(BJ)": 22.0, "CCSD(T)": 21.2}, {"member": "n = 2", "note": "[Hf(C₃H₂O₄)(OH)₄]²⁻ + C₃H₄O₄ ⇌ [Hf(C₃H₂O₄)₂(OH)₂]²⁻ + 2 H₂O.", "ωB97M-V": 15.0, "PBE0-D3(BJ)": 15.9, "r²SCAN-D4": 15.1, "LC-ωPBE-D3(BJ)": 15.9}], "agreement": {"margin": 0.5, "all methods": {"on_each_member's_sign": {"agree": 2, "disagree": 0}, "on_each_pair's_order": {"agree": 1, "disagree": 0}}, "PBE0-D3(BJ) against ωB97M-V": {"on_each_member's_sign": {"agree": 2, "disagree": 0}, "on_each_pair's_order": {"agree": 1, "disagree": 0}, "mean_difference": 1.1, "mean_absolute_difference_as_percent_of_the_mean_size": 6.1, "mean_absolute_difference_in_changes_between_members_as_percent_of_their_mean_size": 6.7}, "r²SCAN-D4 against ωB97M-V": {"on_each_member's_sign": {"agree": 2, "disagree": 0}, "on_each_pair's_order": {"agree": 1, "disagree": 0}, "mean_difference": 0.35, "mean_absolute_difference_as_percent_of_the_mean_size": 1.9, "mean_absolute_difference_in_changes_between_members_as_percent_of_their_mean_size": 8.3}, "LC-ωPBE-D3(BJ) against ωB97M-V": {"on_each_member's_sign": {"agree": 2, "disagree": 0}, "on_each_pair's_order": {"agree": 1, "disagree": 0}, "mean_difference": 0.95, "mean_absolute_difference_as_percent_of_the_mean_size": 5.3, "mean_absolute_difference_in_changes_between_members_as_percent_of_their_mean_size": 1.7}}}, {"quantity": "the product's shortest bond from the centre to that ligand, in Å", "methods_and_checks": ["B3LYP-D4 in C-PCM water, with no outer waters. Each species' form was chosen by ωB97M-V, allowing for outer waters, and so needn't be its lowest without them, or in another method."], "members": [{"member": "n = 1", "note": "In [Hf(C₃H₂O₄)(OH)₄]²⁻.", "B3LYP-D4": 2.201}, {"member": "n = 2", "note": "In [Hf(C₃H₂O₄)₂(OH)₂]²⁻.", "B3LYP-D4": 2.129}]}]}